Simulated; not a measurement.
{"kind": "a ferroelectric domain wall in a random alloy", "material": "Al₀.₆₆₇Sc₀.₃₃₃N", "phase": "wurtzite (P6₃mc), whose non-polar parent has flat hexagonal layers. That phase is assumed, and needn't be the stable one, nor switch in practice", "condition": "on its own relaxed lattice", "wall": "180° wall on (21-30), an IDB* with a kink every 2½ cells, whose step moves those kinks", "method": "Plane-wave PAW DFT at 0 K, with no applied field and no zero-point energy, in the DFT code, whose builds are named with the runs below. The main method is r²SCAN+rVV10, on whose forces the structures were relaxed. The periodic cell has 216 sites and two walls, and is 29 Å long. It holds one random arrangement (number 1), with the guests spread evenly over the planes, and its lattice is the single domain's, relaxed in the host's shape. The wall's energy is the mean of four walls, from two cells in which the domains have changed places, so that the alloy's local preference for either domain cancels. One wall was then put at four places, 1.1 Å apart, which climbing elastic bands join. The learned potential PET-MAD proposed starts and steps. It relaxed 6 shaken copies of each single domain, 11 of each place of the wall and several starting paths for each band, and DFT tried the lowest. A copy of a single domain in which a row had reversed wasn't counted, though in a rich alloy one can be lower. The values in r²SCAN, PBEsol, LDA and HSE06 are single points on the main method's structures, stretched as each one's lattice of the pure host is, which tend to agree better than separate relaxations would. In a rich alloy the pure host's stretch leaves the other methods under stress. The DFT code's energies are on a shifted 2×2×1 k-mesh, at a cutoff of 540 eV (510 in HSE06). Its search for lower electronic states was on for each of those points, which were closed shells, without spin. Each step reverses only two columns, so its barrier goes by the few cations in those, and no mean is given.", "numerical_checks": "One arrangement in a small cell is only a sample. Along one series of AlScN the wall's energy strayed from a smooth trend by up to about 20%. Barriers hold only for the cell that is named, since in AlN eight lone defects' effects on one changed by 100% of their mean size, on average, in a cell of twice the area.", "series": ["The 180° wall on (21-30), an IDB* with a kink every 2½ cells, whose step moves those kinks, in AlN alloyed with Sc, in arrangement 1, changing the share of its Al that is replaced", "The 180° wall on (21-30), an IDB* with a kink every 2½ cells, whose step moves those kinks, in AlN with about 33% of its Al replaced, in arrangement 1, changing the guests"], "lab_check": "No measured barrier or binding energy was found, nor any directly measured wall energy, so those are unchecked. The main method met five of six marks on walls' structure and gap, which were set beforehand. At GaN's (10-10) wall one domain's Ga layers lie 7.5 pm along c from the other's N layers, against a measured 8 ± 1 (7% less), and the wall expands by 4.7 pm, against 0 ± 4, which is the miss (1.7% of the planes' spacing; Labat et al., doi:10.1021/acsnano.5b03857). That plane is lower than (11-20), as is seen. The gap there is unchanged within 0.4%, where luminescence suggests a fall of 0.55% (arXiv:1607.04036). That met its mark only barely, so small changes of a gap shouldn't be trusted. In GaN with 31% Sc, the steps between facing columns are 2% larger for the metals, and 15% smaller for N, than those imaged in a film that its authors modelled at that share (arXiv:2312.08645).", "wall_energy_mJ_per_m2": {"r²SCAN+rVV10": 214, "r²SCAN": 206, "PBEsol": 200, "LDA": 210, "HSE06": 203}, "agreement": "The methods agree on the sign of the wall's energy, and span 7% of the largest value.", "frame": "The wall lies in the xy plane, with the domain A above it and B below, and a step moves it upwards, so that B grows. From the non-polar parent, A's cations are shifted against its anions towards +x, and B's towards −x, and at a 90° wall both towards +z as well. A row is a line of atoms along x.", "steps": [{"band": 1, "cations_in_the_rows_that_reverse": {"Al": 2, "Sc": 2}, "barrier_upwards_and_downwards_eV": {"r²SCAN+rVV10": [0.419, 0.216], "r²SCAN": [0.431, 0.225], "PBEsol": [0.387, 0.217], "LDA": [0.394, 0.224], "HSE06": [0.434, 0.228]}}, {"band": 2, "cations_in_the_rows_that_reverse": {"Al": 2, "Sc": 2}, "barrier_upwards_and_downwards_eV": {"r²SCAN+rVV10": [0.189, 0.637], "r²SCAN": [0.195, 0.643], "PBEsol": [0.186, 0.587], "LDA": [0.193, 0.603], "HSE06": [0.192, 0.647]}}, {"band": 3, "cations_in_the_rows_that_reverse": {"Al": 3, "Sc": 1}, "barrier_upwards_and_downwards_eV": {"r²SCAN+rVV10": [0.661, 0.513], "r²SCAN": [0.654, 0.506], "PBEsol": [0.582, 0.446], "LDA": [0.611, 0.472], "HSE06": [0.624, 0.473]}}], "in_r²SCAN+rVV10": {"lattice_Å": {"a": 3.258, "c": 5.015}, "shift_between_the_domains_as_a_share_of_the_pure_host's": 0.912, "wall's_area_in_the_cell_Å2": 86.5, "pure_host's_wall_energy_mJ_per_m2": 292, "bonds_and_charges": {"about": "An ion's neighbours are the counter-ions within 1.27 times the mean of its three shortest bonds.", "in_a_single_domain": {"Al": {"ions_by_number_of_neighbours": {"4": 72}, "shortest_mean_longest_bond_Å": [1.849, 1.912, 2.015], "least_and_most_Bader_charge": [2.48, 2.5]}, "N": {"least_and_most_Bader_charge": [-2.5, -1.97]}, "Sc": {"ions_by_number_of_neighbours": {"4": 35, "5": 1}, "shortest_mean_longest_bond_Å": [2.007, 2.073, 2.598], "least_and_most_Bader_charge": [1.86, 1.9]}}, "within_2.9_Å_of_the_walls": {"Al": {"ions_by_number_of_neighbours": {"4": 31}, "shortest_mean_longest_bond_Å": [1.839, 1.913, 2.025], "least_and_most_Bader_charge": [2.48, 2.5]}, "N": {"least_and_most_Bader_charge": [-2.5, -1.97]}, "Sc": {"ions_by_number_of_neighbours": {"4": 16, "5": 1}, "shortest_mean_longest_bond_Å": [1.995, 2.075, 2.613], "least_and_most_Bader_charge": [1.86, 1.9]}}}}, "gap_on_the_k-mesh,_which_misses_Γ,_in_a_single_domain_and_with_the_walls_eV": {"r²SCAN+rVV10": [4.04, 3.88], "HSE06": [4.96, 4.79]}, "structure_in_r²SCAN+rVV10": {"about": "The atoms within 2.9 Å of the plane where the domains were joined, in Å.", "cell": [[10.031, 0.0, 0.0], [0.0, 8.62, 0.0], [0.023, 2.991, 28.883]], "atoms": ["Al -0.397 2.443 -2.852", "Al 2.050 4.239 -2.503", "N 0.148 4.219 -2.418", "Al 7.145 4.315 -2.555", "N 5.289 4.407 -2.621", "Al -0.515 8.037 -1.777", "N 2.729 8.170 -1.862", "Sc 4.783 8.016 -1.861", "N 7.555 8.018 -1.811", "Al 2.049 1.226 -1.531", "N 0.099 1.196 -1.489", "Al 7.133 1.303 -1.532", "N 5.250 1.324 -1.570", "Al -0.440 4.942 -0.780", "N 2.686 4.839 -0.855", "Sc 4.793 4.894 -0.697", "N 7.600 4.941 -0.765", "Sc 2.212 6.796 -0.444", "N 0.037 6.763 -0.451", "Al 7.103 6.756 -0.393", "N 5.115 6.836 -0.223", "Al 0.219 1.785 0.301", "N 2.239 1.645 0.345", "Sc 5.087 1.800 0.410", "N 7.218 1.938 0.254", "Sc 2.539 3.627 0.800", "N -0.275 3.606 0.581", "Al 7.774 3.653 0.676", "N 4.645 3.692 0.972", "Al 0.190 7.425 1.362", "N 2.106 7.455 1.500", "Al 5.297 7.311 1.576", "N 7.195 7.245 1.405", "Al 2.775 0.539 1.854", "N -0.317 0.599 1.633", "Sc 7.659 0.596 1.761", "N 4.720 0.447 1.985", "Sc 0.024 4.288 2.551", "N 2.074 4.200 2.736", "Al 5.329 4.263 2.598", "N 7.312 4.247 2.488", "N -0.397 6.288 2.717", "Al 7.744 6.147 2.792"]}, "run_times": ["r²SCAN+rVV10 relaxation of the unit cell, with starts or steps proposed by the learned potential PET-MAD, and its Berry phases (4 atoms): 26 s on 8 vCPUs (AMD EPYC).", "r²SCAN+rVV10 relaxations and elastic bands of a clean wall in the DFT code, with starts or steps proposed by the learned potential PET-MAD (108 atoms): 710 s on 8 vCPUs (AMD EPYC).", "r²SCAN+rVV10 single points, with a search for lower electronic states (108 atoms): 142 s on 8 vCPUs (AMD EPYC).", "r²SCAN+rVV10 relaxations of the alloy's two single domains, in the DFT code, with starts or steps proposed by the learned potential PET-MAD (216 atoms): 403 s on 8 vCPUs (AMD EPYC).", "r²SCAN+rVV10 relaxations of the alloy with the wall at one place, in the DFT code, with starts or steps proposed by the learned potential PET-MAD, 5 runs (216 atoms): 251 to 356 s each on 8 vCPUs (AMD EPYC).", "r²SCAN+rVV10 elastic bands of one step of the wall, in the DFT code, with starts or steps proposed by the learned potential PET-MAD (216 atoms): 2,226 s on 16 vCPUs (Intel Xeon).", "r²SCAN+rVV10 elastic bands of one step of the wall, in the DFT code, with starts or steps proposed by the learned potential PET-MAD, 2 runs (216 atoms): 1,980 to 2,149 s each on 8 vCPUs (AMD EPYC).", "r²SCAN+rVV10 single points, with a search for lower electronic states (216 atoms): 1,419 s on 16 vCPUs (AMD EPYC).", "r²SCAN relaxation of the unit cell, with starts or steps proposed by the learned potential PET-MAD, and its Berry phases (4 atoms): 22 s on 8 vCPUs (AMD EPYC).", "r²SCAN single points, with a search for lower electronic states (216 atoms): 975 s on 16 vCPUs (AMD EPYC).", "PBEsol relaxation of the unit cell, with starts or steps proposed by the learned potential PET-MAD, and its Berry phases (4 atoms): 20 s on 8 vCPUs (AMD EPYC).", "PBEsol single points, with a search for lower electronic states (216 atoms): 252 s on 16 vCPUs (AMD EPYC).", "LDA relaxation of the unit cell, with starts or steps proposed by the learned potential PET-MAD, and its Berry phases (4 atoms): 17 s on 8 vCPUs (AMD EPYC).", "LDA single points, with a search for lower electronic states (216 atoms): 236 s on 16 vCPUs (AMD EPYC).", "HSE06 relaxation of the unit cell, with starts or steps proposed by the learned potential PET-MAD (4 atoms): 19 s on 8 vCPUs (AMD EPYC).", "HSE06 single points, with a search for lower electronic states (216 atoms): 172 s on one H200."]}